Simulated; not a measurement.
{"title": "A matched pair for the selective deposition of Mo: Mo(PhEt)₂, with Hacac as the inhibitor, on TiN(100) and on Al₂O₃", "precursor": "Mo(PhEt)₂ [bis(ethylbenzene)molybdenum]", "inhibitor": "Hacac [acetylacetone (enol)]", "co-reactant": "H₂ [hydrogen]", "series": ["Selective deposition: each precursor, after Hacac [acetylacetone (enol)], on two surfaces. The first is bare TiN(100), and the second is amorphous Al₂O₃ with 7.2 OH per nm²", "Selective deposition: Mo(PhEt)₂ [bis(ethylbenzene)molybdenum], after each inhibitor, on two surfaces. The first is bare TiN(100), and the second is amorphous Al₂O₃ with 7.2 OH per nm²"], "method": "Plane-wave PAW DFT, on periodic slabs. Learned potentials quenched any glass and proposed the poses and paths, and r²SCAN+rVV10 refined the lowest, so it gives the structures, bond lengths and charges. The other functionals' energies are single points on those structures, with hybrids only where the slab has a gap. A lower pose or path may exist, and only a few sorts of first reaction were searched. On a layer those were up to three sorts at what is left of the surface, and one attack on the inhibitor.", "known_errors": "Such calculations failed our test of whether they predict a measured selectivity. A kinetic rule, which we fixed beforehand, turned their energies into a call of growth on one surface, on the other, or with no selectivity. It was right for 22 of 50 published cases (44%), where always saying “no selectivity” is right for 25. Of the 25 selective cases it got 6 and had 3 backwards, and it called 9 of the other 25 selective. Where all the functionals agreed it was right for 19 of 38. On 24 further cases it got 11, as does that same guess. This tests the slabs, the energies and that rule together, and says nothing of any one energy's accuracy. The simpler comparisons of rates that are given here weren't tested themselves, and neither they nor the methods' agreement should be read as a forecast of whether or where a film grows. Each surface is one small, ideal patch, which is taken to stay as it is. A rate is that of the most reactive site that was found, however scarce, so a face with few such sites can seem as reactive as one with many. Steps, grain boundaries, dirt, later reactions, the precursor's decomposition in the gas and the growth of nuclei are left out, so a ratio of first steps' rates isn't a film's selectivity. This method's transition states missed our check against measurements: r²SCAN+rVV10 put 18 of 19, mostly of small molecules on silicon and metals, lower against the gas than experiments do, and was off by 0.38 eV on average (76% of their mean size, or 3.7 decades in a rate at 250 °C), and rev-vdW-DF2 by 0.30 eV (59%). A second check judged r²SCAN+rVV10's mean errors by pass marks that we fixed beforehand. Its measurements are mostly of small molecules, and its desorptions mostly of weakly bound ones, near 200 K. The 55 free-energy barriers to desorption from metals were 22% off, mostly too high, which passes, but is no better than guessing one value for all (rev-vdW-DF2 was 30% off, mostly too low, and misses). Without Au and Ag r²SCAN+rVV10's error is 32%, which would miss. The 31 on bare oxides and graphite were 18% off, which passes (rev-vdW-DF2 was 29% off, and misses). The 20 prefactors of desorption were 1.5 decades off, mostly too high, which only just passes, but is no better than guessing one value for all. The 16 free-energy barriers to a first reaction on metals were 26% off, mostly too low, which misses (rev-vdW-DF2 was 26% off, mostly too low, and misses). The 14 free-energy barriers to a layer's decomposition on metals were 51% off, mostly too high, which misses, and is no better than guessing one value for all (rev-vdW-DF2 was 50% off, and misses). The worst was four times too high, in a perfect layer that left its fragments no free site, and 3 more layers gave no value. The 10 chances that a precursor reacts at a collision were 4.2 decades off, too high in 8, which misses, and is no better than guessing one value for all (rev-vdW-DF2 was 4.0 decades off, too high in 8, and misses). About half of those references are our estimates from the dose that saturates a face, whereas the calculation is for its best site. The 12 chances that H₂ or CH₄ reacts at a collision with a metal were 1.6 decades off, too high in 12, which passes (rev-vdW-DF2 was 1.0 decades off, too high in 10, and passes). The 43 full layers' densities were 27% off, which misses. On metals the outcome was right for 42 of 43 molecules that react on heating, and 18 of 27 that leave whole, which misses. Another 5 of its slowest cases hadn't ended. No rate was checked for a precursor of Mo, Ru or Hf, on a native oxide, or for any precursor on a layer. The Al₂O₃ slab isn't in its lowest form. The values here count from the slab as it was prepared, unless they say otherwise.", "definitions": "Energies are electronic ones, in eV, with no zero-point term. A binding energy, a top and a reaction energy count from the surface and the molecule apart, and are negative where they lie lower. A reaction's top is its highest saddle, or what stands in for one, and its products may lie higher still. Its barrier is that top above the whole molecule's bound state, as it's given. No barrier was searched between that state and the gas or a path's start, so the desorption barrier is taken as the binding's size. A reaction's values are those of the site where its path was followed, and its product may lie lower at another. A table of the fastest reaction's rates takes each method's own fastest at each temperature. But on a layer each reaction's way in from the gas was followed too, and gives the top where it's the harder step. A layer's loss counts from the intact layer, with any co-reactant apart. It's that of one of the better-held molecules, so a weaker one may go sooner, and the last ones later. A method that has no value for it is given r²SCAN+rVV10's in the fates. Those and the uptakes are a freshly dosed layer's, before any co-reactant. A star marks what is bound to the surface, and ·H a molecule or ligand that has taken up a hydrogen.", "rates": {"about": "Rates are by transition-state theory, from each named method's energies on r²SCAN+rVV10's structures, with a value for each temperature. The spread is the range of the methods' logarithms. rev-vdW-DF2 and optB88-vdW are close kin, so their agreement shows little. Gases are ideal, with their translation, rigid rotation, symmetry number and spin. Calculated vibrations are r²SCAN+rVV10's harmonic ones, of the whole molecule and of the surface's light atoms that it engages. A small imaginary one counts as real, and any under 50 cm⁻¹ is raised to that. Estimated vibrations come from a rule of ours, which turns a gas's rigid motions into soft vibrations and is fitted to calculated ones, so their prefactors are only typical ones. On 919 calculated states, most of them outside that fit, it misses the free energy's thermal part by 12% on average (about 13-fold in a rate at 280 °C), and by far more with bulky ligands, so it's shifted to match a like calculated state where there is one. For a bulky precursor that is bonded or reacting on an insulator's layer, that shift instead comes from fits of ours to how tightly its structure is held, made on about 4,000 calculated states. With each face left out in turn, they miss those states' thermal part by 5% on average (about threefold in a rate at 250 °C). They're less sure in the most crowded states, and at a top that is no saddle. On a conductor's layer the same fits are used, and are less sure, since they were made on insulators. They're corrected there by half of their mean miss on the clean face, for that precursor or else for others. Every site is taken to cover 0.2 nm², to match the calculated one, to ignore its neighbours and to trap each molecule that strikes it while it's empty. Desorption follows from that by detailed balance. “At once” marks a constant over kT/h, about 10¹³ s⁻¹, where this theory fails and no spread is given. A reaction's rate is how fast an unreacted site is converted for good, if that were its only reaction. A product can fall back until its by-product leaves, or until a further step uses it up, which is assumed to take a second. Only the time that a site spends unreacted is counted, so a rate can exceed that step's. A layer's group that leaves as a molecule counts as lost only once it's in the gas. An H atom that splits off an arriving molecule on a metal is assumed not to return. The rate includes the wait for a molecule, so it can't exceed the collisions, and methods that all reach that limit may still differ on the barrier. Tunnelling, other conformers and a weakly bound molecule's free gliding are left out, so the spread isn't the whole error. These are single steps on an ideal face, and not rates of growth.", "celsius": [150, 250, 350], "pressures_Pa": {"precursor": 10, "inhibitor": 100, "co-reactant": 100}}, "surfaces": {"TiN(100)": {"is": "bare TiN(100)", "work_function_eV": {"r²SCAN+rVV10": 2.79}}, "Al₂O₃": {"is": "amorphous Al₂O₃ with 7.2 OH per nm²", "note": "This is one patch of 1.1 nm² of one glass, whose sites differ from each other and from other patches'.", "slab's_band_edges_from_the_vacuum_eV": {"r²SCAN+rVV10": {"highest_filled": -6.72, "lowest_empty": -2.13}, "HSE06-D3(BJ)": {"highest_filled": -7.6, "lowest_empty": -1.92}}}}, "precursor_on_the_clean_surfaces": {"Al₂O₃": {"cell": "2.22 nm², 222 atoms before the gas, 1×1 k-points and 540 eV", "whole_molecule": {"held_by": "no bond or hydrogen bond, going by distances", "shortest_distances_Å": {"its H to the face's Al": 2.77}, "bader_charge_of_the_bound_molecule_e": 0.02, "binding_energy_eV": {"r²SCAN+rVV10": -1.14, "rev-vdW-DF2": -0.96, "optB88-vdW": -1.32, "HSE06-D3(BJ)": -1.27, "spread": "0.36 eV (32%)"}, "vibrations": "calculated", "desorption": {"log10_prefactor_per_second_at_250_C": 18.2, "log10_rate_constant_per_second": {"r²SCAN+rVV10": [6.0, 8.3, 9.9], "rev-vdW-DF2": [8.1, 10.0, 11.3], "optB88-vdW": [6.6, 8.4], "HSE06-D3(BJ)": [7.1, 8.8]}}}, "fastest_reaction_by_r²SCAN+rVV10_at_250_C": {"equation": "O–H* + Mo(PhEt)₂ → O–Mo(PhEt)(PhEt·H)*", "doubts": ["Some of these results are doubtful; see the notes after them."], "sort": "addition of the face's O–H to its PhEt ligand and its Mo", "lengths_at_its_top_Å": {"O–H, parting": 1.27, "H–C, forming": 1.35, "Mo–O, forming": 2.02}, "bader_charge_of_the_gas's_atoms_at_its_end_e": 0.69, "vibrations": "calculated", "log10_prefactor_per_second_at_250_C": 12.0, "notes_on_the_results": {"doubts": ["By r²SCAN+rVV10 at 250 °C its product mostly falls back, so its rate rests on the assumed further step, and would be higher if that is quicker.", "Its reaction energy is that of a lower form of the product, to which no way was calculated."]}}, "other_reactions": [{"equation": "Mo(PhEt)₂ → Mo(PhEt)* + PhEt", "doubts": ["Some of these results are doubtful; see the notes after them."], "notes_on_the_results": {"doubts": ["Its saddle is very loose, or another motion's."]}}]}}, "inhibitor_on_the_clean_surfaces": {"TiN(100)": {"cell": "1.16 nm², 104 atoms before the gas, 3×3 k-points and 540 eV", "whole_molecule": {"held_by": "2 bonds between its O and the face's Ti and 1 bond between its C and the face's Ti", "shortest_distances_Å": {"its O to the face's Ti": 1.99, "its C to the face's Ti": 2.27}, "its_most_stretched_bond": "C–O, by 14%", "bader_charge_of_the_bound_molecule_e": -1.17, "binding_energy_eV": {"r²SCAN+rVV10": -2.19, "rev-vdW-DF2": -1.7, "optB88-vdW": -1.95, "spread": "0.49 eV (22%)"}, "vibrations": "calculated", "desorption": {"log10_prefactor_per_second_at_250_C": 19.9, "log10_rate_constant_per_second": {"r²SCAN+rVV10": [-0.6, 2.7], "rev-vdW-DF2": [0.3, 4.1, 6.6], "optB88-vdW": [-2.6, 1.8, 4.7]}}}, "fastest_reaction_by_r²SCAN+rVV10_at_250_C": {"equation": "Hacac → acac* + H*, by O–H scission, with the H going to the face's N", "doubts": ["Some of these results are doubtful; see the notes after them."], "sort": "scission of its O–H bond at the face's N", "lengths_at_its_top_Å": {"O–H, parting": 1.14, "H–N, forming": 1.37}, "bader_charge_of_the_gas's_atoms_at_its_end_e": -0.5, "vibrations": "calculated", "log10_prefactor_per_second_at_250_C": 14.4, "notes_on_the_results": {"doubts": ["By r²SCAN+rVV10 at 250 °C its H could return within a second, so its rate holds only if that H is carried off."]}}, "other_reactions": [{"equation": "Hacac → C₅H₇O₂* + H*, by C–H scission, with the H going to the face's N", "notes_on_the_results": {"doubts": ["At 250 °C its product mostly falls back."]}}]}, "Al₂O₃": {"cell": "1.11 nm², 111 atoms before the gas, 1×1 k-points and 540 eV", "whole_molecule": {"held_by": "1 bond between its O and the face's Al and 1 hydrogen bond between its O and the face's H", "shortest_distances_Å": {"its O to the face's Al": 1.96, "its O to the face's H": 1.96}, "bader_charge_of_the_bound_molecule_e": -0.01, "binding_energy_eV": {"r²SCAN+rVV10": -1.44, "rev-vdW-DF2": -1.28, "optB88-vdW": -1.52, "HSE06-D3(BJ)": -1.39, "ωB97M-V": -1.5, "spread": "0.24 eV (17%)"}, "vibrations": "calculated", "desorption": {"log10_prefactor_per_second_at_250_C": 18.9, "log10_rate_constant_per_second": {"r²SCAN+rVV10": [3.1, 6.1, 8.2], "rev-vdW-DF2": [5.0, 7.7, 9.5], "optB88-vdW": [2.1, 7.5], "HSE06-D3(BJ)": [3.7, 6.6, 8.5], "ωB97M-V": [2.4, 5.6, 7.7]}}}, "fastest_reaction_by_r²SCAN+rVV10_at_250_C": {"equation": "OH* + Hacac → acac* + H₂O", "sort": "condensation of its O–H with the face's O–H group", "lengths_at_its_top_Å": {"O–H, parting": 1.65, "H–O, forming": 0.99, "Al–O, forming": 2.44}, "reaction_energy_with_the_by_product_in_the_gas_eV": {"r²SCAN+rVV10": -0.27, "rev-vdW-DF2": -0.13, "optB88-vdW": -0.3, "HSE06-D3(BJ)": -0.29, "ωB97M-V": -0.36, "spread": "0.23 eV (85%)"}, "the_same_with_the_product_settled_to_a_lower_form_which_the_rates_do_not_use_eV": {"r²SCAN+rVV10": -0.67, "rev-vdW-DF2": -0.56, "optB88-vdW": -0.74, "HSE06-D3(BJ)": -0.71, "ωB97M-V": -0.78, "spread": "0.22 eV (33%)"}, "desorption_barrier_of_the_by_product_eV": {"r²SCAN+rVV10": 0.91, "rev-vdW-DF2": 0.77, "optB88-vdW": 0.84, "HSE06-D3(BJ)": 0.76, "ωB97M-V": 0.88, "spread": "0.15 eV (16%)"}, "vibrations": "calculated", "log10_prefactor_per_second_at_250_C": 13.1}, "other_reactions": [{"equation": "Hacac → acac* + H*, by O–H scission", "doubts": ["Some of these results are doubtful; see the notes after them."], "notes_on_the_results": {"doubts": ["At 250 °C its product mostly falls back.", "Another proposed path, which might be lower, came to nothing in DFT.", "Its reaction energy is that of a lower form of the product, to which no way was calculated."]}}]}}, "inhibitor_layers": {"TiN(100)": {"form": "a layer of C₅H₇O₂ from Hacac, held by O–Ti bonds (Hacac → C₅H₇O₂* + ½ H₂)", "doubts": ["Some of these results are doubtful; see the notes after them."], "molecules_in_the_cell": 6, "molecules_per_nm2": 3.4, "height_Å": 5.0, "bonds_to_the_face": {"O–Ti": {"for_each_molecule": 2.0, "mean_Å": 1.98}}, "share_of_the_face_hidden_from_above": 0.95, "widest_opening_from_above_Å": 0.7, "widest_opening_with_one_missing_Å": 2.2, "energy_of_adding_the_first_eV": {"r²SCAN+rVV10": -2.22, "rev-vdW-DF2": -1.87, "optB88-vdW": -2.12, "spread": "0.35 eV (16%)"}, "loss_by_H₂": {"equation": "C₅H₇O₂* + H₂ → Hacac + H*", "note": "In r²SCAN+rVV10 its top is crossed far faster than this, and the rate is set by the escape of what leaves.", "reaction_energy_with_the_by_product_adsorbed_eV": {"r²SCAN+rVV10": 0.97, "rev-vdW-DF2": 1.17, "optB88-vdW": 1.17, "spread": "0.20 eV (21%)"}, "reaction_energy_with_the_by_product_in_the_gas_eV": {"r²SCAN+rVV10": 2.23, "rev-vdW-DF2": 1.91, "optB88-vdW": 2.25, "spread": "0.34 eV (15%)"}, "vibrations": "calculated", "log10_rate_per_molecule_per_second": {"r²SCAN+rVV10": [-16.7, -11.6, -8.1], "rev-vdW-DF2": [-12.9, -9.2, -7.2], "optB88-vdW": [-16.9, -11.8, -8.3], "spread": [4.0, 2.6, 1.1]}}, "notes_on_the_results": {"doubts": ["The program warned of the cell with 3 molecules (density in vacuum).", "The program warned of the cell with 4 molecules (density in vacuum).", "The program warned of the cell with 5 molecules (density in vacuum).", "The program warned of the cell with 7 molecules (density in vacuum).", "The program warned of the layer with a hole (density in vacuum)."]}}, "Al₂O₃": {"form": "a layer of C₅H₇O₂ from Hacac, held by O–Al bonds, in place of some of the face's OH (Hacac + OH* → C₅H₇O₂* + H₂O)", "molecules_in_the_cell": 4, "molecules_per_nm2": 3.6, "height_Å": 4.0, "bonds_to_the_face": {"O–Al": {"for_each_molecule": 2.0, "mean_Å": 1.92}}, "hydrogen_bonds": {"the face's O–H to its O": {"for_each_molecule": 0.5, "mean_Å": 2.01}}, "share_of_the_face_hidden_from_above": 0.92, "widest_opening_from_above_Å": 2.2, "widest_opening_with_one_missing_Å": 2.4, "face's_protons_left_in_the_cell": {"O–H": 4}, "energy_of_adding_the_first_eV": {"r²SCAN+rVV10": -0.67, "rev-vdW-DF2": -0.56, "optB88-vdW": -0.74, "HSE06-D3(BJ)": -0.71, "ωB97M-V": -0.78, "spread": "0.22 eV (33%)"}, "loss_by_heat": {"equation": "C₅H₇O₂* + H* → Hacac", "doubts": ["Some of these results are doubtful; see the notes after them."], "reaction_energy_with_the_by_product_in_the_gas_eV": {"r²SCAN+rVV10": 1.17, "rev-vdW-DF2": 1.03, "optB88-vdW": 1.34, "HSE06-D3(BJ)": 0.94, "ωB97M-V": 1.32, "spread": "0.40 eV (34%)"}, "vibrations": "calculated", "log10_rate_per_molecule_per_second": {"r²SCAN+rVV10": [1.0, 3.4, 5.0], "rev-vdW-DF2": [0.4, 2.9, 4.6], "optB88-vdW": [0.4, 2.8, 4.5], "HSE06-D3(BJ)": [1.9, 4.0, 5.5], "ωB97M-V": [0.4, 2.9, 4.5], "spread": [1.5, 1.2, 1.0]}, "notes_on_the_results": {"doubts": ["The layer is crowded, in that its weakest molecule gains 0.7 eV less than a lone one in r²SCAN+rVV10. Any one molecule's loss can relieve that, so a fast loss may only thin the layer."]}}, "loss_by_H₂": {"equation": "C₅H₇O₂* + H₂ → Hacac + H*", "doubts": ["Some of these results are doubtful; see the notes after them."], "reaction_energy_with_the_by_product_in_the_gas_eV": {"r²SCAN+rVV10": 2.18, "rev-vdW-DF2": 1.85, "optB88-vdW": 2.22, "HSE06-D3(BJ)": 1.83, "ωB97M-V": 2.35, "spread": "0.52 eV (24%)"}, "vibrations": "calculated", "log10_rate_per_molecule_per_second": {"r²SCAN+rVV10": [-17.4, -13.4, -10.6], "rev-vdW-DF2": [-17.2, -13.2, -10.5], "optB88-vdW": [-17.5, -13.5, -10.7], "HSE06-D3(BJ)": [-16.8, -12.9, -10.2], "ωB97M-V": [-17.7, -13.3, -10.6], "spread": [0.9, 0.6, 0.5]}, "notes_on_the_results": {"doubts": ["The layer is crowded, in that its weakest molecule gains 0.7 eV less than a lone one in r²SCAN+rVV10. Any one molecule's loss can relieve that, so a fast loss may only thin the layer."]}}}}, "precursor_on_a_full_layer": {"TiN(100)": {"cell": "1.78 nm², with 244 atoms in the slab and its layer, 2×2 k-points and a cutoff of 540 eV", "not_searched": ["The clean face's reaction Mo(PhEt)₂ → C₁₆H₁₉Mo* + H*, by C–H scission, with the H going to the face's N wasn't searched here.", "The products of scission of one of its C–H bonds on the face's metal atoms didn't keep their bonds as DFT relaxed them."], "whole_molecule": {"held_by": "no bond or hydrogen bond, going by distances", "shortest_distances_Å": {"its C to an inhibitor's H": 2.58}, "height_of_its_Mo_above_the_undisturbed_layer's_highest_heavy_atom_Å": 4.1, "bader_charge_of_the_bound_molecule_e": 0.0, "binding_energy_eV": {"r²SCAN+rVV10": -0.68, "rev-vdW-DF2": -0.59, "optB88-vdW": -0.89, "spread": "0.30 eV (44%)"}, "vibrations": "estimated", "desorption": {"log10_prefactor_per_second_at_250_C": 18.4, "log10_rate_constant_per_second": {"r²SCAN+rVV10": [11.7, 13.0, "at once"], "rev-vdW-DF2": [12.8, "at once", "at once"], "optB88-vdW": [9.2, 11.0, 12.2], "spread": [3.6, null, null]}}}}, "Al₂O₃": {"note": "These take the layer as given, though r²SCAN+rVV10 doesn't show it to stay at 150 or 250 or 350 °C.", "cell": "1.11 nm², with 159 atoms in the slab and its layer, 1×1 k-points and a cutoff of 540 eV", "doubts": ["Some of these results are doubtful; see the notes after them."], "not_searched": ["The clean face's reaction Mo(PhEt)₂ → Mo(PhEt)* + PhEt wasn't searched here."], "whole_molecule": {"held_by": "no bond or hydrogen bond, going by distances", "shortest_distances_Å": {"its H to an inhibitor's H": 2.09}, "height_of_its_Mo_above_the_undisturbed_layer's_highest_heavy_atom_Å": 2.4, "bader_charge_of_the_bound_molecule_e": -0.01, "binding_energy_eV": {"r²SCAN+rVV10": -0.82, "rev-vdW-DF2": -0.77, "optB88-vdW": -1.14, "HSE06-D3(BJ)": -0.88, "spread": "0.37 eV (45%)"}, "vibrations": "estimated", "desorption": {"log10_prefactor_per_second_at_250_C": 18.4, "log10_rate_constant_per_second": {"r²SCAN+rVV10": [10.0, 11.6, 12.7], "rev-vdW-DF2": [10.6, 12.1, "at once"], "optB88-vdW": [6.2, 8.5, 10.1], "HSE06-D3(BJ)": [9.3, 11.1, 12.2], "spread": [3.6, null]}}}, "other_reactions": [{"equation": "O–H* + Mo(PhEt)₂ → O–Mo(PhEt)(PhEt·H)*", "doubts": ["Its way in between the inhibitors wasn't followed all the way from the gas, and may have a higher point.", "Some of these results are doubtful; see the notes after them."], "r²SCAN+rVV10": {"reaction_energy_eV": 2.44}, "notes_on_the_results": {"doubts": ["At 250 °C its product mostly falls back.", "Other bonds changed too, or an inhibitor was pushed up, and the energies include that."]}}], "notes_on_the_results": {"doubts": ["The bound precursor comes within 2.3 Å of its periodic image, so its energy includes that contact."]}}}, "precursor_on_a_layer_with_one_molecule_missing": {"TiN(100)": {"cell": "1.78 nm², with 230 atoms in the slab and its layer, 2×2 k-points and a cutoff of 540 eV", "not_searched": ["The clean face's reaction Mo(PhEt)₂ → C₁₆H₁₉Mo* + H*, by C–H scission, with the H going to the face's N wasn't searched here."], "whole_molecule": {"held_by": "no bond or hydrogen bond, going by distances", "shortest_distances_Å": {"its Mo to an inhibitor's H": 3.21}, "height_of_its_Mo_above_the_undisturbed_layer's_highest_heavy_atom_Å": 3.1, "bader_charge_of_the_bound_molecule_e": 0.01, "binding_energy_eV": {"r²SCAN+rVV10": -0.74, "rev-vdW-DF2": -0.62, "optB88-vdW": -0.95, "spread": "0.33 eV (45%)"}, "vibrations": "estimated", "desorption": {"log10_prefactor_per_second_at_250_C": 18.4, "log10_rate_constant_per_second": {"r²SCAN+rVV10": [11.0, 12.4, "at once"], "rev-vdW-DF2": [12.4, "at once", "at once"], "optB88-vdW": [8.4, 10.3, 11.6], "spread": [4.0, null, null]}}}, "fastest_reaction_by_r²SCAN+rVV10_at_250_C": {"equation": "Mo(PhEt)₂ → C₁₆H₁₉Mo* + H*, by C–H scission, on the face's metal atoms", "doubts": ["Some of these results are doubtful; see the notes after them."], "sort": "scission of one of its C–H bonds on the face's metal atoms", "lengths_at_its_top_Å": {"C–H, parting": 2.07}, "reaction_energy_eV": {"r²SCAN+rVV10": 0.78, "rev-vdW-DF2": 1.04, "optB88-vdW": 0.63, "spread": "0.41 eV (53%)"}, "vibrations": "estimated", "log10_prefactor_per_second_at_250_C": 12.6, "notes_on_the_results": {"doubts": ["By r²SCAN+rVV10 at 250 °C its H could return within a second, so its rate holds only if that H is carried off.", "Its product has a MoC₁₆H₁₉ with no bond to the face or the layer. Whether that would stay wasn't calculated.", "The single point of the reaction's top lies 0.11 eV below the run that made its structure, so the two are probably in different electronic states."]}}}}, "run_times": {"about": "Measured hours of all the calculations that this pair draws on, most of which other records share. A card is a GPU.", "programs": ["dft", "dft", "PET-MAD-S 1.6.0", "dft-python", "simple-dftd3 1.7"], "r²SCAN+rVV10": {"core_hours": 2759.65}, "rev-vdW-DF2": {"core_hours": 195.58}, "optB88-vdW": {"core_hours": 249.36}, "HSE06-D3(BJ)": {"core_hours": 29.73, "card_hours": 0.22}, "ωB97M-V": {"core_hours": 2.44, "card_hours": 0.19}, "searches, and other runs": {"core_hours": 1099.44, "card_hours": 0.43}}}